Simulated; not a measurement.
{"formula": "Er2Be2GeO7", "space_group": "P-42_1m", "property": "a calculation that gave no result", "of": {"calculation": "a search for hops corrected by DFT", "settings": {"ion": "Be", "by": "vacancy", "directions": 3}}, "method": {"name": "a search for hops corrected by DFT, for the crystal as relaxed in r²SCAN", "program": "UPET 0.3.1, and our DFT code"}, "notes": ["The remaining notes are on the crystal's structure and ground state.", "Er is calculated as trivalent, with its 4f electrons held in the core, so their moment and levels are left out. Its PAW file is pslibrary's, regenerated with an added f projector that was set by agreement with VASP.", "The gap in r²SCAN is usually too narrow, but the 4f levels that are left out, above all Pr's and Tb's, can really lie inside a wide gap, and make the real one narrower still."], "structure": {"cell": {"a": 7.332, "c": 4.75}, "sites": [["Er", "4e", 0.1578, 0.6578, 0.4939], ["Be", "4e", 0.3643, 0.8643, 0.0498], ["Ge", "2a", 0, 0, 0], ["O", "2c", 0, 0.5, 0.8104], ["O", "4e", 0.3577, 0.8577, 0.7177], ["O", "8f", 0.0822, 0.1706, 0.78]], "relaxed_in": "r²SCAN", "starting_structure": "a measured one from the Crystallography Open Database"}, "ground_state": {"method": "r²SCAN", "program": "our DFT code", "energy_above_hull_meV_per_atom": 0, "magnetic_order_without_4f_moments": "none"}, "notes_on_the_results": {"notes": ["No barrier is given for Be by vacancies in all three directions, since DFT didn't settle the saddle in 10 steps from the learned potential's structure. The search ran in the learned potential PET-OMat, in a supercell of 48 atoms that repeats every 8.7 Å, with the crystal's lattice held. The vacancy is made by removing Be²⁺, against a uniform background charge. Energies are counted from the vacancy's lowest form, and the potential's values, in the same supercell, are in brackets. Those values and all of the potential's other figures below come from structures that the potential relaxed and DFT didn't. The hops calculated in r²SCAN are one of 4.06 Å, with its saddle at 4.09 eV (4.15); one of 4.75 Å along c, at 4.21 eV (4.29). DFT's steps broke off before they had settled the saddle at 4.21 eV, so that energy is only the last step's, and is no result. The potential's own energies, on structures that it relaxed and DFT didn't, give 4.29 eV in this supercell. Taken as they stand, DFT's give a path in all three directions at 4.21 eV. That figure comes from a run that broke down, so it is no result. In the supercell the potential has 4.15 eV for the saddle that limits its own easiest path, and on the same structures, with no atom moved, a second potential, MACE-MPA-0, has 3.99 eV."]}, "run_times": {"this_calculation": ["The learned potential PET-OMat, relaxations and nudged elastic bands for a vacancy's hops, then single points of the smaller cell in MACE-MPA-0 (47 atoms, at least 5 paths, minima and saddles relaxed again with 287 atoms): 41 min on 16 vCPUs (AMD EPYC).", "The learned potential PET-OMat, finite-difference Hessian to precondition DFT's steps, 3 runs (47 atoms): 18 to 21 s each on 4 vCPUs (AMD EPYC), summing to 58 s.", "Our DFT code, r²SCAN single point, 23 runs (47 atoms, 1 k-point, charged cell): 13 to 21 s each on 4 vCPUs (Intel Xeon), summing to 7.0 min.", "Together these used 11 vCPU-hours."]}}